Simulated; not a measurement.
{"formula": "C8H8CuN6O4", "space_group": "P2_1/c", "property": "one free layer's structure and bands, and the energy to peel it off the crystal", "method": {"name": "r²SCAN+rVV10, with HSE06 for the gap that is marked so", "program": "dft", "known_error": "Layers with moments or a Hubbard U are all but untested against measurement, and in our tests of r²SCAN+rVV10 on others its exfoliation energies lay within the wide scatter of measurements for three crystals and 35% under the one measurement for a fourth, the gaps of 11 monolayers were on average a fifth narrower than tunnelling spectra give on a substrate (which itself narrows them), and the ionisation energies of three dichalcogenides were within 0.15 eV of the usual values on a substrate, so that with the narrow gaps their affinities came out 0.4 to 0.6 eV too large, while wide-gap BN's ionisation energy was 1.5 eV too small. Those tests were all without HSE06."}, "notes": ["The layer's values leave out spin–orbit coupling.", "The free layer keeps the order of spins that it has within the crystal, and no other was tried.", "The shortest contact between the crystal's layers is H–H.", "The layer was relaxed with about 14 Å of vacuum between its images, keeping its symmetry, and wasn't tested for distortions or unstable vibrations. Its cell is converged to about 0.3% by its stress, with any steps made between relaxations in fixed cells.", "The space group and the ground state are the bulk crystal's, as are the sizes of the errors in the later notes, though their warnings about the method hold for the layer too.", "The remaining notes are on the crystal's structure and ground state.", "Without a U, the gap in r²SCAN+rVV10 of a compound with moments on an open d shell can be several times too narrow.", "r²SCAN+rVV10 can choose the wrong magnetic order, or give one to a crystal that really has none."], "caution": "Some of these results are doubtful; see the notes after them.", "values": {"exfoliation_energy_meV_per_Å2": 14.2, "exfoliation_energy_meV_per_atom": 12, "layer_band_gap_eV": 1.03, "layer_gap_is_direct": null, "layer_least_direct_gap_within_one_spin_eV": 1.09, "layer_least_direct_gap_at": "Γ", "layer_band_gap_hse06_eV": 2.49, "layer_ionisation_energy_eV": 3.84, "layer_electron_affinity_eV": 2.81, "layer_magnetic_order": "ferromagnetic", "layer_net_moment_μB_per_formula_unit": 1.0, "layer_thickness_between_outermost_nuclei_Å": 11.43, "layer_strain_when_freed_percent": {"least": -0.7, "greatest": 0.4}, "layer_spacing_in_the_crystal_Å": 11.14, "shortest_contact_between_layers_Å": 2.51}, "structure": {"free_layer": {"layer_group_in_its_standard_setting": "p2_1/b11", "cell": {"a": 6.39, "b": 7.425, "gamma": 90.0}, "columns": ["element", "x", "y", "height_Å", "moment_within_its_sphere_μB"], "atoms": [["Cu", 0.0, 0.0, 0.0, 0.57], ["Cu", 0.5, 0.5, 0.0, 0.57], ["C", 0.0638, 0.9632, -4.684, 0.0], ["C", 0.4362, 0.4632, -4.684, 0.0], ["C", 0.0144, 0.105, -2.604, 0.0], ["C", 0.4856, 0.605, -2.604, 0.0], ["C", 0.5434, 0.9382, -2.567, 0.0], ["C", 0.9566, 0.4382, -2.567, 0.0], ["C", 0.5374, 0.7713, -1.91, 0.0], ["C", 0.9626, 0.2713, -1.91, 0.0], ["C", 0.0374, 0.7287, 1.91, 0.0], ["C", 0.4626, 0.2287, 1.91, 0.0], ["C", 0.0434, 0.5618, 2.567, 0.0], ["C", 0.4566, 0.0618, 2.567, 0.0], ["C", 0.5144, 0.395, 2.604, 0.0], ["C", 0.9856, 0.895, 2.604, 0.0], ["C", 0.5638, 0.5368, 4.684, 0.0], ["C", 0.9362, 0.0368, 4.684, 0.0], ["O", 0.035, 0.1248, -3.918, 0.0], ["O", 0.465, 0.6248, -3.918, 0.0], ["O", 0.149, 0.6285, -0.112, 0.03], ["O", 0.351, 0.1285, -0.112, 0.03], ["O", 0.649, 0.8715, 0.112, 0.03], ["O", 0.851, 0.3715, 0.112, 0.03], ["O", 0.535, 0.3752, 3.918, 0.0], ["O", 0.965, 0.8752, 3.918, 0.0], ["N", 0.5402, 0.0754, -3.123, 0.0], ["N", 0.9598, 0.5754, -3.123, 0.0], ["N", 0.0282, 0.9591, -1.919, 0.03], ["N", 0.4718, 0.4591, -1.919, 0.03], ["N", 0.5828, 0.748, -0.615, 0.05], ["N", 0.9172, 0.248, -0.615, 0.05], ["N", 0.0828, 0.752, 0.615, 0.05], ["N", 0.4172, 0.252, 0.615, 0.05], ["N", 0.5282, 0.5409, 1.919, 0.03], ["N", 0.9718, 0.0409, 1.919, 0.03], ["N", 0.0402, 0.4246, 3.123, 0.0], ["N", 0.4598, 0.9246, 3.123, 0.0], ["H", 0.0754, 0.0077, -5.716, 0.0], ["H", 0.4246, 0.5077, -5.716, 0.0], ["H", 0.57, 0.3741, -4.551, 0.0], ["H", 0.93, 0.8741, -4.551, 0.0], ["H", 0.2073, 0.8948, -4.385, 0.0], ["H", 0.2927, 0.3948, -4.385, 0.0], ["H", 0.0479, 0.8396, -2.401, 0.0], ["H", 0.4521, 0.3396, -2.401, 0.0], ["H", 0.5479, 0.6604, 2.401, 0.0], ["H", 0.9521, 0.1604, 2.401, 0.0], ["H", 0.7073, 0.6052, 4.385, 0.0], ["H", 0.7927, 0.1052, 4.385, 0.0], ["H", 0.07, 0.1259, 4.551, 0.0], ["H", 0.43, 0.6259, 4.551, 0.0], ["H", 0.5754, 0.4923, 5.716, 0.0], ["H", 0.9246, 0.9923, 5.716, 0.0]], "relaxed_in": "r²SCAN+rVV10"}, "bulk_crystal": {"cell": {"a": 11.605, "b": 6.434, "c": 7.395, "beta": 106.19}, "sites": [["Cu", "2a", 0, 0, 0], ["C", "4e", 0.17, 0.0381, 0.8003], ["C", "4e", 0.2283, 0.0453, 0.6579], ["C", "4e", 0.2332, 0.5144, 0.494], ["C", "4e", 0.4211, 0.5672, 0.7159], ["O", "4e", 0.0116, 0.6507, 0.8774], ["O", "4e", 0.351, 0.5345, 0.5242], ["N", "4e", 0.054, 0.0836, 0.7744], ["N", "4e", 0.1725, 0.5289, 0.6145], ["N", "4e", 0.2784, 0.0432, 0.5423], ["H", "4e", 0.2164, 0.5488, 0.7531], ["H", "4e", 0.3945, 0.7116, 0.7703], ["H", "4e", 0.4088, 0.0628, 0.3033], ["H", "4e", 0.4865, 0.0759, 0.7891]], "relaxed_in": "r²SCAN+rVV10", "starting_structure": "a measured one from the Crystallography Open Database"}}, "ground_state": {"method": "r²SCAN+rVV10", "program": "dft", "energy_above_hull_meV_per_atom": 421, "magnetic_order": "ferromagnetic", "kind_of_order_is_decided_in_this_method": false}, "notes_on_the_results": {"notes": ["The layer's gap comes out indirect, with its valence top at S and its conduction bottom at Γ, but by under 0.1 eV, too little for the method to settle.", "In HSE06, by the DFT code, at the same positions and without spin–orbit coupling, the layer's gap is 2.49 eV. The crystal's gap in HSE06 is 2.50 eV.", "The remaining notes are on the crystal's structure and ground state.", "The magnetic order is undecided, since the lowest states are too close to rank with confidence.", "The gap depends on the order: in r²SCAN+rVV10 and on the same k-points, another state, with opposed spins and no net moment, has a gap that is 0.10 eV wider."]}, "run_times": {"this_property": ["r²SCAN+rVV10 single point, 13 runs (54 atoms, spin-polarised): from 16 s to 26 s (both of those: 36 k-points) on 16 vCPUs (AMD EPYC), summing to 4.6 min.", "r²SCAN+rVV10 relaxation in a fixed cell, 7 runs (54 atoms, spin-polarised): from 35 s (12 k-points, cell with vacuum, 8 steps) to 56 s (36 k-points, 10 steps) on 16 vCPUs (AMD EPYC), summing to 5.2 min.", "r²SCAN+rVV10 single point with band energies, 2 runs (54 atoms, 12 k-points, spin-polarised, cell with vacuum): 52 s (bands at 20 k-points) and 66 s (bands at 43 k-points) on 16 vCPUs (AMD EPYC).", "HSE06 single point with band energies (54 atoms, 9 k-points, bands at 2 k-points, spin-polarised, cell with vacuum): 85 s on 32 vCPUs (AMD EPYC).", "HSE06 single point with band energies (54 atoms, 12 k-points, bands at 3 k-points, spin-polarised): 53 s on 16 vCPUs (AMD EPYC).", "Together these used 4.1 vCPU-hours."]}}